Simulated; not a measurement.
{"formula": "BaIn2As2", "space_group": "P2/m", "property": "Bader charges", "method": {"name": "r²SCAN+rVV10, with Bader's analysis of the density", "program": "our DFT code", "known_error": "In our tests on over 100 crystals, our DFT code's and VASP's mean charges of an element differed by 0.01 e in the median, and by about 0.3 e at most, in perchlorates, where our DFT code's match a calculation with all the electrons."}, "notes": ["Sites are numbered by element in the order of the structure's list, and are given only where an element's atoms differ by 0.05 e or more.", "A Bader charge is not an oxidation state: in a salt it's usually smaller, and in an alloy it also counts how the atoms share the space.", "Our own script averages the atoms' charges, and gives any maximum of the density on a bond between two like atoms of a non-metal or metalloid to those atoms."], "caution": "The crystal's structure or ground state is in some doubt; see the notes after the results.", "structure": {"cell": {"a": 10.304, "b": 4.31, "c": 13.369, "beta": 95.61}, "sites": [["Ba", "1a", 0, 0, 0], ["Ba", "1g", 0.5, 0, 0.5], ["Ba", "2n", 0.1855, 0.5, 0.2859], ["In", "2m", 0.1157, 0, 0.569], ["In", "2m", 0.3936, 0, 0.0582], ["In", "2n", 0.2023, 0.5, 0.833], ["In", "2n", 0.4125, 0.5, 0.7231], ["As", "2m", 0.0558, 0, 0.7639], ["As", "2m", 0.4274, 0, 0.2611], ["As", "2n", 0.2333, 0.5, 0.0347], ["As", "2n", 0.2702, 0.5, 0.5376]], "relaxed_in": "r²SCAN+rVV10", "starting_structure": "a calculated one from the Open Quantum Materials Database"}, "values": {"mean_charges_e": {"Ba": 1.34, "In": 0.53, "As": -1.19}, "charges_of_unlike_sites_e": {"Ba1": 1.3, "Ba2": 1.3, "Ba3": 1.37, "In1": 0.49, "In2": 0.58, "In3": 0.52, "In4": 0.51}, "mean_basin_volumes_Å3": {"Ba": 28.0, "In": 26.2, "As": 33.7}}, "ground_state": {"method": "r²SCAN+rVV10", "program": "our DFT code", "energy_above_hull_meV_per_atom": 0, "magnetic_order": "none"}, "notes_on_the_results": {"notes": ["The remaining notes are on the crystal's structure and ground state.", "In r²SCAN+rVV10, a gap as narrow as this crystal's is often half the real one, or less."]}, "run_times": {"this_property": ["Our DFT code, r²SCAN+rVV10 single point with Bader charges (20 atoms, 72 k-points): 19 s on 16 vCPUs (AMD EPYC)."]}}